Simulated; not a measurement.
{"material": "P-62m Pd₂Si(10-10) on I4₁/amd YSi₂(103)", "family": "joints between two conductors", "design": {"substrate": "YSi2", "film": "Pd2Si", "fit": 1}, "method": "One abrupt interface between two stoichiometric slabs in vacuum, at 0 K, with the film strained to the substrate. Indices are on the axes of each space group's standard setting. Each crystal was relaxed beforehand in r²SCAN+rVV10 in VASP. The learned potential PET-MAD ranked its faces and endings, and with D3 chose the arrangement, and but for magnetic metals and some other magnets set the film's thinning and inner displacements and each slab's far face, which DFT holds as they are. r²SCAN+rVV10 in our DFT code (PAW, 480 eV, dipole correction) relaxed up to 6 Å on each side of the interface, and the same atoms of each slab alone, for up to three pairs of endings. The values are those of the pair whose joined cell has the lowest energy in that DFT, once their unlike far faces are allowed for. The joined cells have the same atoms, and what one far face costs more than another is taken from single points of the same method, on slabs as wide as one repeat of the ending, which have those far faces, as the potential relaxed them, under the same top.", "check_against_measurements": {"summary": "The works were compared with published values for 30 pairs. The 6 pairs of solid elements, whose values rest on estimated surface energies, were 0.27 J/m² off (root mean square), but the 24 of a metal on a carbide, nitride or boride, mostly measured as liquid drops and then raised by 28% (the median by which the solid metals' calculated surface energies exceed their liquids' measured surface tensions), were 1.3 J/m² too high on average, and their differences hardly beat predicting none (1.15 against 1.26 J/m²). The work functions of 41 faces, nearly all of elements, were 0.31 eV off, and 0.11 eV too low on average. Works between other compounds, and the distance, are unchecked. About a fifth of the library was added after this comparison: most of its magnets, ordered alloys and semimetals, every crystal of over 24 atoms, and those with Pr, Nd or a noble gas.", "properties": {"work of separation": {"bar": "missed, with an error in a change of 1.18 J/m², against a bar of 0.45 and 1.44 for predicting no change", "least_change_taken_as_resolved": "1.45 J/m²"}, "contact potential": {"bar": "missed, with an error in a change of 0.41 eV, against a bar of 0.30 and 0.82 for predicting no change", "least_change_taken_as_resolved": "0.45 eV"}}}, "warnings": ["Nothing tests how far the two crystals would react in time, or whether this interface could be grown. Other faces, endings or oxygen contents can give very different values."], "caution": "Some of these results are doubtful; see the notes after them.", "substrate": {"formula": "YSi2", "space_group": "I4_1/amd", "lattice_lengths_A": [3.953, 3.953, 14.593], "face": "(103)", "cells_in_the_ending": 1, "outer_planes_before_relaxing": "Si, YSi at 0.8 Å, YSi at 1.6 Å, Si at 2.3 Å", "on_the_relaxed_bare_face": "each element's outermost atom lies at a depth of 0.0 Å for Si and 0.9 Å for Y", "bare_work_function_eV": 4.33}, "film": {"formula": "Pd2Si", "space_group": "P-62m", "lattice_lengths_A": [6.466, 6.466, 3.492], "face": "(10-10)", "cells_in_the_ending": 1, "outer_planes_before_relaxing": "Pd, Si at 0.3 Å, Pd at 0.7 Å, Pd₂Si at 2.2 Å", "on_the_relaxed_bare_face": "each element's outermost atom lies at a depth of 0.0 Å for Pd and 0.3 Å for Si", "note": "The lattice lengths are the unstrained crystal's, and the bare levels the strained film's.", "bare_work_function_eV": 4.8}, "fit": "5 cells of Pd₂Si(10-10) on 3 of YSi₂(103), with [1-21-6] along [3-1-1], in 111.5 Å² and 207 atoms; the film is strained by +3.5% and −4.6% in the plane and +1.1% along its normal", "values": {"work_of_separation_J_per_m2": 2.35, "shortest_distance_across_A": 2.28, "contact_potential_eV": 0.47}, "standard_errors": {"work_of_separation_J_per_m2": 0.02, "contact_potential_eV": 0.04, "shortest_distance_across_A": 0.01}, "definitions": {"work_of_separation_J_per_m2": "The energy to part the interface into two relaxed slabs, with the film still strained.", "shortest_distance_across_A": "The shortest distance between an atom of the substrate and one of the film.", "contact_potential_eV": "The film's work function less the substrate's, on the bare faces that join.", "standard_errors": "Rough allowances for tied endings, a field in a slab, charge in r²SCAN's bands or a semimetal's gap on the k-mesh. They aren't statistical, and leave out the method's own error."}, "search": ["the learned potential PET-MAD, with D3's dispersion, relaxed 48 placings of 3 pairs of endings, and has a work of separation of 2.58 J/m² for this one", "YSi₂ ends, before relaxing and in one cell of its face, in Si, YSi at 0.8 Å, YSi at 1.6 Å, Si at 2.3 Å", "Pd₂Si ends, before relaxing and in one cell of its face, in Pd, Si at 0.3 Å, Pd at 0.7 Å, Pd₂Si at 2.2 Å"], "other_endings": null, "bonding": "shortest distance across 2.28 Å (Pd–Si, the film's atom first); contacts within 1.17 times their covalent radii and 0.7 Å of both atoms' shortest: Pd–Si 14.4 per nm² at 2.28–2.69 Å, Si–Si 2.7 per nm² at 2.42–2.46 Å, Pd–Y 2.7 per nm² at 2.72–3.00 Å, Si–Y 1.8 per nm² at 2.96–3.00 Å", "structure": {"cell_A": [[1.976, 9.402, 0.0], [-11.858, 0.0, 0.0], [0.0, 0.0, 43.2]], "symbols": "Si Si Y Y Si Si Si Si Y Y Si Si Si Si Y Y Si Si Si Si Y Y Si Si Si Si Y Y Si Si Si Si Y Y Si Si Si Si Y Y Si Si Si Si Y Y Si Si Si Si Y Y Si Si Si Si Y Y Si Si Si Si Y Y Si Si Si Si Y Y Si Si Pd Si Pd Pd Pd Si Pd Si Pd Pd Si Pd Pd Pd Si Pd Si Pd Pd Si Pd Pd Pd Si Pd Si Pd Pd Si Pd Pd Pd Si Pd Si Pd Pd Si Pd Pd Pd Si Pd Si Pd Pd Si Pd Pd Pd Si Pd Si Pd Pd Si Pd Pd Pd Si Pd Si Pd Pd Si Pd Pd Pd Si Pd Si Pd Pd Si Pd Pd Pd Si Pd Si Pd Pd Si Pd Pd Pd Si Pd Si Pd Pd Si Pd Pd Pd Si Pd Si Pd Pd Si Pd Pd Pd Si Pd Si Pd Pd Si Pd Pd Pd Si Pd Si Pd Pd Si Pd Pd Pd Si Pd Si Pd Pd Si Pd Pd Pd Si Pd Si Pd", "substrate_atoms": 72, "positions_from_the_learned_potential_A": [[-7.91, 4.58, 7.57], [-7.91, 8.68, 8.13], [-5.93, 2.51, 8.41], [-5.94, 6.44, 9.02], [-7.9, 0.24, 8.96], [-7.91, 4.23, 9.83], [-7.91, 1.96, 10.59], [-7.91, 5.99, 11.36], [-7.91, 9.13, 11.34], [-5.93, 3.79, 12.14], [-5.93, 6.95, 12.1], [-7.91, 1.56, 12.86], [-5.93, 8.75, 13.6], [-7.9, 3.38, 14.35], [-7.89, 6.53, 14.39], [-5.92, 1.21, 15.18], [-5.95, 4.36, 15.2], [-5.85, 8.31, 15.89], [-5.99, 6.03, 16.85], [-7.9, 0.73, 17.45], [-7.98, 3.79, 17.39], [-7.86, 8.1, 17.94], [-6.02, 1.8, 18.44], [-6.25, 5.25, 19.23], [-3.96, 4.58, 7.57], [-3.95, 8.68, 8.13], [-1.98, 2.51, 8.41], [-1.98, 6.44, 9.02], [-3.95, 0.24, 8.96], [-3.96, 4.23, 9.83], [-3.96, 1.96, 10.59], [-3.96, 5.99, 11.36], [-3.96, 9.13, 11.34], [-1.98, 3.79, 12.14], [-1.98, 6.95, 12.1], [-3.95, 1.56, 12.86], [-1.98, 8.75, 13.6], [-3.99, 3.38, 14.38], [-3.95, 6.48, 14.36], [-2.02, 1.19, 15.12], [-1.98, 4.26, 15.13], [-1.96, 8.3, 15.87], [-1.92, 6.0, 16.66], [-4.07, 0.66, 17.49], [-3.96, 3.79, 17.42], [-3.86, 7.65, 18.0], [-2.02, 1.59, 18.3], [-1.91, 5.49, 18.92], [-0.01, 4.58, 7.57], [-0.0, 8.68, 8.13], [-9.89, 2.51, 8.41], [-9.89, 6.44, 9.02], [0.0, 0.24, 8.96], [-0.0, 4.23, 9.83], [-0.01, 1.96, 10.59], [-0.0, 5.99, 11.36], [-0.0, 9.13, 11.34], [-9.88, 3.79, 12.14], [-9.88, 6.95, 12.1], [0.0, 1.56, 12.86], [-9.88, 8.75, 13.6], [0.02, 3.38, 14.34], [0.01, 6.5, 14.37], [-9.87, 1.19, 15.1], [-9.87, 4.34, 15.14], [-9.9, 8.36, 15.88], [-9.85, 6.12, 16.69], [-0.02, 0.78, 17.34], [0.03, 3.79, 17.34], [-0.06, 7.91, 18.07], [-9.97, 1.73, 18.41], [-9.72, 6.16, 19.01], [-5.24, 9.04, 35.63], [-5.69, 6.68, 35.33], [-4.41, 4.61, 35.17], [-3.94, 7.0, 33.59], [-6.56, 8.04, 33.45], [-2.57, 4.83, 33.67], [-4.41, 4.62, 32.08], [-5.72, 6.65, 31.67], [-7.43, 0.01, 31.29], [-3.64, 6.53, 30.15], [-9.46, 0.09, 29.81], [-6.19, 7.44, 29.44], [-7.7, 0.43, 27.93], [-4.75, 5.17, 27.93], [-4.32, 7.62, 27.93], [-6.19, 7.44, 26.41], [-3.93, 3.85, 26.04], [-3.64, 6.53, 25.71], [-7.41, 0.12, 24.59], [-5.71, 6.68, 24.15], [-4.4, 4.65, 23.79], [-3.92, 7.05, 22.37], [-6.41, 8.23, 22.37], [-2.56, 4.88, 22.2], [-4.01, 5.15, 20.23], [-5.44, 7.14, 20.48], [-7.28, 0.08, 19.85], [-4.45, 1.52, 35.63], [-2.93, 8.56, 35.33], [-1.64, 6.49, 35.17], [-1.17, 8.88, 33.59], [-5.77, 0.52, 33.45], [0.2, 6.71, 33.67], [-1.64, 6.5, 32.08], [-2.95, 8.53, 31.67], [-4.66, 1.89, 31.29], [-0.87, 8.41, 30.15], [-6.7, 1.97, 29.81], [-3.42, 9.32, 29.44], [-4.93, 2.31, 27.93], [-1.98, 7.05, 27.93], [-3.53, 0.1, 27.93], [-3.42, 9.32, 26.41], [-1.16, 5.73, 26.04], [-0.87, 8.41, 25.71], [-4.66, 1.87, 24.52], [-3.04, 8.58, 24.18], [-1.68, 6.52, 23.81], [-1.2, 9.02, 22.53], [-5.8, 0.6, 22.27], [0.07, 6.6, 22.29], [-1.68, 7.13, 20.59], [-2.82, 9.16, 20.32], [-4.33, 2.13, 20.12], [-8.01, 7.16, 35.63], [-8.46, 4.8, 35.33], [-7.18, 2.73, 35.17], [-6.71, 5.12, 33.59], [-9.33, 6.16, 33.45], [-5.34, 2.95, 33.67], [-7.18, 2.74, 32.08], [-8.48, 4.77, 31.67], [-8.22, 7.53, 31.29], [-6.4, 4.65, 30.15], [-10.25, 7.61, 29.81], [-8.95, 5.56, 29.44], [-8.49, 7.95, 27.93], [-7.51, 3.29, 27.93], [-7.08, 5.74, 27.93], [-8.95, 5.56, 26.41], [-6.7, 1.97, 26.04], [-6.4, 4.65, 25.71], [-8.15, 7.39, 24.45], [-8.5, 4.77, 24.18], [-7.17, 2.84, 23.71], [-6.56, 5.18, 22.15], [-9.48, 5.93, 22.33], [-5.24, 3.05, 22.23], [-7.06, 2.84, 20.49], [-8.6, 4.63, 20.45], [-7.88, 7.01, 20.43], [1.08, 5.28, 35.63], [-11.23, 2.92, 35.33], [-9.94, 0.85, 35.17], [-9.47, 3.24, 33.59], [-0.24, 4.28, 33.45], [-8.1, 1.07, 33.67], [-9.95, 0.86, 32.08], [-11.25, 2.89, 31.67], [0.87, 5.65, 31.29], [-9.17, 2.77, 30.15], [-1.16, 5.73, 29.81], [0.14, 3.68, 29.44], [0.6, 6.07, 27.93], [-10.28, 1.41, 27.93], [-9.85, 3.86, 27.93], [0.14, 3.68, 26.41], [-9.46, 0.09, 26.04], [-9.17, 2.77, 25.71], [0.84, 5.61, 24.57], [0.59, 2.83, 24.22], [-9.97, 0.82, 23.75], [-9.53, 3.13, 22.18], [-0.29, 4.11, 22.41], [-8.11, 1.2, 22.14], [-9.97, 0.65, 20.6], [-11.25, 2.77, 20.47], [0.31, 5.25, 20.06], [-1.69, 3.4, 35.63], [-2.14, 1.04, 35.33], [1.12, 8.37, 35.17], [-0.38, 1.36, 33.59], [-3.0, 2.4, 33.45], [-8.89, 8.59, 33.67], [1.12, 8.38, 32.08], [-2.16, 1.01, 31.67], [-1.89, 3.77, 31.29], [-0.08, 0.89, 30.15], [-3.93, 3.85, 29.81], [-2.63, 1.8, 29.44], [-2.16, 4.19, 27.93], [0.79, 8.93, 27.93], [-0.76, 1.98, 27.93], [-2.63, 1.8, 26.41], [-10.25, 7.61, 26.04], [-0.08, 0.89, 25.71], [-1.9, 3.79, 24.61], [-2.06, 1.06, 24.21], [1.16, 8.32, 23.78], [-0.38, 1.2, 22.16], [-2.88, 2.45, 22.4], [-8.83, 8.42, 22.29], [1.19, 8.07, 20.73], [-2.18, 0.75, 20.57], [-1.72, 3.29, 19.95]], "relaxed_positions_A": [[-7.91, 4.58, 7.57], [-7.91, 8.68, 8.13], [-5.93, 2.51, 8.41], [-5.94, 6.44, 9.02], [-7.9, 0.24, 8.96], [-7.91, 4.23, 9.83], [-7.91, 1.96, 10.59], [-7.91, 5.99, 11.36], [-7.91, 9.13, 11.34], [-5.93, 3.79, 12.14], [-5.93, 6.95, 12.1], [-7.91, 1.56, 12.86], [-5.93, 8.75, 13.6], [-7.89, 3.39, 14.38], [-7.9, 6.57, 14.39], [-5.9, 1.19, 15.15], [-5.95, 4.41, 15.22], [-5.86, 8.33, 15.9], [-5.98, 6.07, 16.93], [-7.9, 0.71, 17.51], [-7.96, 3.83, 17.34], [-7.87, 8.1, 17.94], [-6.01, 1.82, 18.43], [-6.31, 5.18, 19.34], [-3.96, 4.58, 7.57], [-3.95, 8.68, 8.13], [-1.98, 2.51, 8.41], [-1.98, 6.44, 9.02], [-3.95, 0.24, 8.96], [-3.96, 4.23, 9.83], [-3.96, 1.96, 10.59], [-3.96, 5.99, 11.36], [-3.96, 9.13, 11.34], [-1.98, 3.79, 12.14], [-1.98, 6.95, 12.1], [-3.95, 1.56, 12.86], [-1.98, 8.75, 13.6], [-4.0, 3.39, 14.39], [-3.94, 6.52, 14.37], [-2.01, 1.19, 15.09], [-1.98, 4.29, 15.15], [-1.96, 8.32, 15.87], [-1.91, 6.04, 16.69], [-4.08, 0.68, 17.48], [-3.96, 3.81, 17.41], [-3.85, 7.71, 18.02], [-2.04, 1.58, 18.3], [-1.94, 5.46, 18.94], [-0.01, 4.58, 7.57], [-0.0, 8.68, 8.13], [-9.89, 2.51, 8.41], [-9.89, 6.44, 9.02], [0.0, 0.24, 8.96], [-0.0, 4.23, 9.83], [-0.01, 1.96, 10.59], [-0.0, 5.99, 11.36], [-0.0, 9.13, 11.34], [-9.88, 3.79, 12.14], [-9.88, 6.95, 12.1], [0.0, 1.56, 12.86], [-9.88, 8.75, 13.6], [0.02, 3.39, 14.36], [-0.0, 6.51, 14.35], [-9.86, 1.19, 15.08], [-9.86, 4.36, 15.14], [-9.93, 8.4, 15.88], [-9.85, 6.17, 16.68], [-0.01, 0.79, 17.35], [0.05, 3.84, 17.35], [-0.09, 7.96, 18.07], [-9.96, 1.72, 18.46], [-9.79, 6.26, 19.01], [-5.25, 9.05, 35.69], [-5.7, 6.69, 35.38], [-4.42, 4.62, 35.22], [-3.95, 7.01, 33.64], [-6.57, 8.05, 33.5], [-2.58, 4.84, 33.72], [-4.42, 4.63, 32.14], [-5.73, 6.66, 31.72], [-7.44, 0.02, 31.34], [-3.65, 6.54, 30.2], [-9.47, 0.1, 29.87], [-6.2, 7.45, 29.49], [-7.71, 0.44, 27.98], [-4.76, 5.18, 27.98], [-4.33, 7.63, 27.98], [-6.2, 7.45, 26.47], [-3.94, 3.86, 26.1], [-3.65, 6.54, 25.76], [-7.41, 0.11, 24.59], [-5.72, 6.71, 24.21], [-4.42, 4.66, 23.82], [-3.95, 7.09, 22.46], [-6.46, 8.22, 22.35], [-2.59, 4.89, 22.28], [-4.06, 5.14, 20.3], [-5.43, 7.16, 20.5], [-7.25, 0.14, 19.89], [-4.46, 1.53, 35.69], [-2.94, 8.57, 35.38], [-1.65, 6.5, 35.22], [-1.18, 8.89, 33.64], [-5.78, 0.53, 33.5], [0.19, 6.72, 33.72], [-1.66, 6.51, 32.14], [-2.96, 8.54, 31.72], [-4.67, 1.9, 31.34], [-0.88, 8.42, 30.2], [-6.71, 1.98, 29.87], [-3.43, 9.33, 29.49], [-4.94, 2.32, 27.98], [-1.99, 7.06, 27.98], [-3.54, 0.11, 27.98], [-3.43, 9.33, 26.47], [-1.17, 5.74, 26.1], [-0.88, 8.42, 25.76], [-4.69, 1.93, 24.58], [-3.02, 8.62, 24.24], [-1.69, 6.54, 23.84], [-1.19, 8.99, 22.54], [-5.78, 0.63, 22.3], [0.1, 6.57, 22.37], [-1.71, 6.95, 20.72], [-2.76, 9.06, 20.42], [-4.41, 2.12, 20.17], [-8.02, 7.17, 35.69], [-8.47, 4.81, 35.38], [-7.19, 2.74, 35.22], [-6.72, 5.13, 33.64], [-9.34, 6.17, 33.5], [-5.35, 2.96, 33.72], [-7.19, 2.75, 32.14], [-8.49, 4.78, 31.72], [-8.23, 7.54, 31.34], [-6.41, 4.66, 30.2], [-10.26, 7.62, 29.87], [-8.96, 5.57, 29.49], [-8.5, 7.96, 27.98], [-7.52, 3.3, 27.98], [-7.09, 5.75, 27.98], [-8.96, 5.57, 26.47], [-6.71, 1.98, 26.1], [-6.41, 4.66, 25.76], [-8.15, 7.42, 24.49], [-8.51, 4.78, 24.25], [-7.19, 2.84, 23.76], [-6.61, 5.2, 22.26], [-9.44, 5.96, 22.39], [-5.28, 3.08, 22.27], [-7.11, 2.96, 20.45], [-8.8, 4.6, 20.47], [-7.89, 6.94, 20.41], [1.07, 5.29, 35.69], [-11.24, 2.93, 35.38], [-9.95, 0.86, 35.22], [-9.48, 3.25, 33.64], [-0.25, 4.29, 33.5], [-8.11, 1.08, 33.72], [-9.96, 0.87, 32.14], [-11.26, 2.9, 31.72], [0.86, 5.66, 31.34], [-9.18, 2.78, 30.2], [-1.17, 5.74, 29.87], [0.13, 3.69, 29.49], [0.59, 6.08, 27.98], [-10.29, 1.42, 27.98], [-9.86, 3.87, 27.98], [0.13, 3.69, 26.47], [-9.47, 0.1, 26.1], [-9.18, 2.78, 25.76], [0.82, 5.62, 24.61], [0.56, 2.82, 24.27], [-9.98, 0.82, 23.8], [-9.54, 3.14, 22.25], [-0.31, 4.08, 22.44], [-8.1, 1.2, 22.22], [-9.95, 0.67, 20.66], [-11.27, 2.73, 20.51], [0.36, 5.19, 20.09], [-1.7, 3.41, 35.69], [-2.15, 1.05, 35.38], [1.11, 8.38, 35.22], [-0.39, 1.37, 33.64], [-3.02, 2.41, 33.5], [-8.9, 8.6, 33.72], [1.11, 8.39, 32.14], [-2.17, 1.02, 31.72], [-1.9, 3.78, 31.34], [-0.09, 0.9, 30.2], [-3.94, 3.86, 29.87], [-2.64, 1.81, 29.49], [-2.17, 4.2, 27.98], [0.78, 8.94, 27.98], [-0.77, 1.99, 27.98], [-2.64, 1.81, 26.47], [-10.27, 7.62, 26.1], [-0.09, 0.9, 25.76], [-1.93, 3.83, 24.66], [-2.1, 1.06, 24.26], [1.15, 8.33, 23.83], [-0.4, 1.19, 22.2], [-2.9, 2.44, 22.43], [-8.85, 8.43, 22.31], [1.15, 8.05, 20.8], [-2.18, 0.76, 20.59], [-1.74, 3.25, 19.95]], "largest_force_eV_per_A": 0.037}, "notes_on_the_results": {"warnings": ["The comparison with measurements ranked the pairs of endings by their works of separation less the learned potential's costs of cutting their faces, and wasn't repeated with this ranking.", "Another pair of endings ties with the first in this ranking, so its values could have come first."], "why_null": "Values of other_endings that aren't known to be sound are left out."}, "run_times": ["structure search with the learned potential PET-MAD and D3 (207 atoms): 458 s on 16 vCPUs (AMD EPYC).", "r²SCAN+rVV10 relaxation of a slab in our DFT code, 7 runs (72 to 207 atoms): 98 to 598 s each on 16 vCPUs (AMD EPYC).", "r²SCAN+rVV10 single point of a slab in our DFT code, 3 runs (207 atoms): 314 to 475 s each on 60 vCPUs (AMD EPYC, Intel Xeon).", "r²SCAN+rVV10 single point of a slab in our DFT code, 4 runs (72 to 135 atoms): 35 to 385 s each on 16 vCPUs (AMD EPYC, Intel Xeon).", "r²SCAN+rVV10 single points of two or three slabs that differ in their far faces, for the ranking, in our DFT code, 2 runs (27 to 36 atoms): 145 to 378 s each on 16 vCPUs (Intel Xeon)."]}